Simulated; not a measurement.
{"fragment": "SiH3CH3", "formula": "SiCH6", "covered_by": "I*, 8 in the cell, or 5.2 a nm²", "face": "NbSi₂(10-12)", "about": "Part of a network of reactions for the thermal atomic layer deposition of NbSi2 on itself. The slab was cut from the crystal at rev-vdW-DF2's lattice (a = 4.810, c = 6.607 Å), and is 7.6 Å thick, with its lowest 52% of atoms held and Si outermost. In rev-vdW-DF2 it had the lowest surface energy, by only 1 to 3%, of 24 endings of 6 low-index faces that aren't polar, each in its smallest cell, at chemical potentials midway between those of the film's equilibria with its two neighbouring solids. In rev-vdW-DF2's tests of this slab with Cl, CO and an adatom, a finer k-mesh than the energies' moved an energy of adsorption by up to 0.006 eV (0.5%), a wider cell (where the site was the same) by 0.01 eV (1.0%), and more held layers by 0.03 eV (2.5%), where the percentages are of those energies' mean size.", "method": "Plane-wave PAW DFT in our DFT code. rev-vdW-DF2 made the structures and vibrations, from starts that learned potentials proposed, and r²SCAN+rVV10, optB88-vdW and RPBE are single points on those structures. optB88-vdW is close kin to rev-vdW-DF2, so their agreement shows little. RPBE has no dispersion, so it binds large fragments too weakly, to the slab and to each other. A star marks what is adsorbed. Energies are electronic, with no zero-point energy unless they say so. PET-MAD ran with D3 dispersion. The slab is Nb27Si60, with its lowest 45 atoms held, in a cell of 1.53 nm² by 25 Å, with a dipole correction. Its k-mesh is 2×2 shifted for structures and 3×3 shifted for energies, which are extrapolated from a Gaussian smearing of 0.2 eV. Each energy had a search for lower electronic states. rev-vdW-DF2's also tested for a magnet, and the other methods have spin only where it found one. In a bond or a structure the slab's atoms are marked (s) and the layer's (l), and z is from the slab's highest atom under the layer alone. Atoms count as bonded within 1.22 times the sum of their covalent radii plus 0.1 Å, and hollows of different stacking aren't told apart. Wavenumbers are with the slab held still, so by the reduced mass the stretch of a bond to one of its atoms is too low, by up to about half where that atom is much the lighter. The layer is held still too, so the stretch of a heavy atom's bond to one of its light atoms can be several times too low. The layer's copies are spectators, and whatever the equation names is added to them. Every structure has that same count, which stay whole on the slab but are arranged anew, and its energy is taken against the layer alone, as its own search arranged it, which needn't be the lowest way. What is added can squeeze the spectators into the rest of a small cell, which can cost more than on a wide face at this coverage. Only a metal atom that is added, bare or in a complex, may bond to spectators, and not if one of its ligands is their like. Any other bond to one counts as another species, and so as another step. Whether such a layer would form, or last at a process's temperature, isn't tested here.", "the_layer_alone_in_rev-vdW-DF2": {"copies_by_their_bonds": {"I to 1 Nb and 1 Si": 6, "I to 1 Si": 2}}, "known_errors": ["Against 9 binding energies of H, O and small molecules on Ru, Rh and Ir, derived from measurements, the mean absolute error was 0.33 eV (29% of the mean size) in rev-vdW-DF2, 0.49 (43%) in r²SCAN+rVV10, 0.33 (29%) in optB88-vdW and 0.29 (25%) in RPBE. In rev-vdW-DF2, all of them were too strong. RPBE's error is mostly that of NH₃ and two alkanes, which it binds too weakly or not at all. In rev-vdW-DF2, 7 differences between them of over 0.2 eV (0.61 on average) were 25% off, and 100% had the right sign. So rev-vdW-DF2 missed our pass mark (0.2 eV and 25%, with differences under 50% off and 85% right in sign). Trends between faces are barely tested. No measured case had a halogen, a precursor or a large ligand, or was on Mo or a compound.", "That check is of clean faces. Among spectators only two values were checked, water's binding among O on Ru and CO's barrier to burning among O on Rh (with 0.44 of a layer, against the measured 0.5), and the mean absolute error was 0.18 eV (20% of the mean size) in rev-vdW-DF2, 0.33 (37%) in r²SCAN+rVV10, 0.18 (21%) in optB88-vdW and 0.27 (30%) in RPBE. These are too few for a pass.", "A lower arrangement may exist. A fragment that is no step's reactant has seldom had such a start.", "Of 161 random states and tops on covered faces, a search twice as long from another seed found one lower by over 0.1 eV for 29 (18%), by 1.12 eV at most, and only a higher one for 25. It found one for 1 of the 2 that had none.", "In 14 random cases with no spin in the narrower cells, VASP's r²SCAN+rVV10 gave the saddles' heights over their two ends within 0.008 eV of this program's on average (1.0% of their mean size), and 0.04 eV at worst."], "search": "The learned potential PET-MAD relaxed 112 starts, and then 96 changes to the lowest. The starts brought the free molecule down onto the layer or into a hole in it, or took its poses from the clean face, so a lower form may lie behind a barrier. Another learned potential relaxed the lowest again. DFT relaxed 6 of the proposed structures.", "reaction": "SiH3CH3(g) → SiH3CH3*", "its_energy_eV": {"covered": {"rev-vdW-DF2": -0.42, "r²SCAN+rVV10": -0.41, "optB88-vdW": -0.52, "RPBE": 0.25, "range": "0.77 eV, 192% of their mean size (0.11 eV without RPBE)", "signs": "differ, but only by RPBE's"}, "clean": {"rev-vdW-DF2": -0.85, "r²SCAN+rVV10": -0.91, "optB88-vdW": -0.7, "RPBE": -0.1}}, "rise_from_the_clean_face_eV": {"rev-vdW-DF2": 0.44, "r²SCAN+rVV10": 0.5, "optB88-vdW": 0.19, "RPBE": 0.35, "range": "0.31 eV, 84% of their mean size (0.31 eV without RPBE)", "signs": "agree"}, "in_rev-vdW-DF2": {"bonded": "no bond to the slab", "bonded_on_the_clean_face": "Si to 2 Nb and 1 Si; H to 1 Nb (×2)", "bonds_to_the_slab_Å": "none, and the nearest contact is 2.61 Å", "own_bonds_Å": {"C1–H2": 1.1, "C1–H3": 1.1, "C1–H4": 1.1, "C1–Si5": 1.87, "Si5–H6": 1.5, "Si5–H7": 1.49, "Si5–H8": 1.5}, "bader_charge_e": -0.03, "bader_charges_e": {"C1": -0.73, "H2": 0.01, "H3": 0.02, "H4": 0.02, "Si5": 2.65, "H6": -0.67, "H7": -0.66, "H8": -0.67}, "work_function_eV": {"the_layer_alone": 4.75, "with_it": 4.68}, "wavenumbers_cm-1": "40 47 50 72 83 108 210 493 504 686 840 847 891 902 920 1241 1402 1406 2073 2142 2162 2940 3013 3018", "to_the_nearest_spectators_Å": ["H3–I(l) 3.26", "H3–I(l) 3.57", "H2–I(l) 3.62"], "structure_Å": "C1 0.00 0.00 3.46; H2 -0.71 0.79 3.18; H3 0.86 0.07 2.77; H4 0.37 0.22 4.47; Si5 -0.80 -1.69 3.37; H6 -1.30 -1.95 1.98; H7 -1.96 -1.81 4.31; H8 0.19 -2.77 3.69; I(l) 2.98 2.52 2.45; I(l) 3.48 -1.93 1.40; I(l) -0.59 4.15 1.83"}, "notes": ["SiH3CH3* is bound differently on the clean face (Si to 2 Nb and 1 Si; H to 1 Nb (×2)), so the two faces' values are of unlike states."], "doubts": ["Some of these results are doubtful; see the notes after them."], "notes_on_the_results": {"doubts": ["SiH3CH3*, with the layer, moves an atom of the slab by about 0.76 Å, so it doesn't simply lie on the face as that was cut.", "In rev-vdW-DF2 1 of 6 starts of SiH3CH3* didn't stay as they were. The lowest of those became SiH2CH3* + H*, 0.17 eV above the given state, which may be short-lived."]}, "run_times": ["a search for a fragment's layers with the learned potential PET-MAD (103 atoms): 1,825 s on 16 vCPUs (AMD EPYC).", "anneals by molecular dynamics, and relaxations with a learned potential, and not DFT (95 atoms): 102 s on one shared H100.", "relaxations with a learned potential, and not DFT, 2 runs (95 to 103 atoms): 1 to 2 s each on one shared H100.", "rev-vdW-DF2 relaxation of a slab in our DFT code, 10 runs (95 to 103 atoms): 98 to 701 s each on 16 vCPUs (AMD EPYC, Intel Xeon).", "rev-vdW-DF2 single point on a slab in our DFT code, with a search for lower electronic states, 6 runs (95 to 103 atoms): 25 to 1,057 s each on 16 vCPUs (AMD EPYC, Intel Xeon).", "a search for a fragment's poses with the learned potential PET-MAD (95 atoms): 298 s on 16 vCPUs (Intel Xeon).", "a search for a fragment's poses among spectators with the learned potential PET-MAD (103 atoms): 1,589 s on 16 vCPUs (Intel Xeon).", "r²SCAN+rVV10 single point on a slab in our DFT code, with a search for lower electronic states, 4 runs (95 to 103 atoms): 170 to 387 s each on 16 vCPUs (AMD EPYC, Intel Xeon).", "optB88-vdW single point on a slab in our DFT code, with a search for lower electronic states, 4 runs (95 to 103 atoms): 51 to 89 s each on 16 vCPUs (AMD EPYC, Intel Xeon).", "RPBE single point on a slab in our DFT code, with a search for lower electronic states, 4 runs (95 to 103 atoms): 44 to 89 s each on 16 vCPUs (AMD EPYC, Intel Xeon).", "rev-vdW-DF2 force constants of an adsorbate by finite differences in our DFT code, 2 runs (103 atoms): 404 to 829 s each on 16 vCPUs (AMD EPYC, Intel Xeon).", "rev-vdW-DF2 relaxation with a molecule's height held in our DFT code, with the learned potential PET-MAD choosing the steps, 2 runs (103 atoms): 379 to 383 s each on 16 vCPUs (Intel Xeon)."]}